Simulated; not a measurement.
{"formula": "AgCo(SO4)2", "space_group": "P-1", "property": "effective masses", "method": {"name": "r²SCAN+U without spin–orbit coupling or phonons, as the bare bands' conductivity masses, averaged over each edge's carriers at 300 K", "program": "The DFT code and BoltzTraP2 26.3.1"}, "notes": ["A carrier's mass is the harmonic mean over directions.", "The distance to the next band is the least at one k-point, among the states within 0.1 eV of the edge.", "The moments are held in their order, which a real crystal may have lost at 300 K. Another order, even of nearly the same energy, can halve or double a heavy mass.", "Values are capped at 50 mₑ. A heavier mass is only rough, and the interpolation's noise can make it far too light.", "These masses can depend strongly on the U, and with the same U two codes differed by a quarter in one of our tests. Real carriers in such a crystal may hop as small polarons, which are left out.", "The remaining notes are on the crystal's structure and ground state.", "The crystal's structure is within 0.1 Å of space group R-3.", "In our tests on oxides, the gap in r²SCAN with a U missed measured ones by 0.5 eV on average, and was about as often too wide as too narrow.", "r²SCAN+U can choose the wrong magnetic order, or give one to a crystal that really has none.", "With a U, an order of the d orbitals can distort a crystal far more than it really does."], "caution": "Some of these results are doubtful; see the notes after them.", "structure": {"cell": {"a": 4.674, "b": 4.717, "c": 7.769, "alpha": 90.38, "beta": 107.23, "gamma": 119.66}, "sites": [["Ag", "1a", 0, 0, 0], ["Co", "1g", 0, 0.5, 0.5], ["S", "2i", 0.4884, 0.2404, 0.7324], ["O", "2i", 0.1567, 0.2408, 0.6627], ["O", "2i", 0.2464, 0.4955, 0.3357], ["O", "2i", 0.3793, 0.6929, 0.068], ["O", "2i", 0.4261, 0.9133, 0.663]], "relaxed_in": "r²SCAN+U (U = 2.3 eV on Co)", "starting_structure": "a calculated one from the Alexandria database"}, "values": {"electron_mass_mₑ": 44, "electron_masses_by_direction_mₑ": {"at 13° from b": 24, "at 21° from a": "over 50", "at 9° from the normal to the ab plane": "over 50"}, "electron_density_of_states_mass_mₑ": 19, "effective_density_of_conduction_states_at_300_K_per_cm3": 2.1e+21, "distance_to_the_next_conduction_band_of_its_spin_eV": 0.19, "hole_mass_mₑ": 7.4, "hole_masses_by_direction_mₑ": {"at 13° from a": 3.7, "at 22° from [110]": 10, "at 16° from the normal to the ab plane": 27}, "hole_density_of_states_mass_mₑ": 14, "effective_density_of_valence_states_at_300_K_per_cm3": 1.3e+21, "distance_to_the_next_valence_band_of_its_spin_eV": 0.0}, "ground_state": {"method": "r²SCAN+U", "program": "dft", "energy_above_hull_meV_per_atom": 46, "magnetic_order": "antiferromagnetic", "kind_of_order_is_decided_in_this_method": false}, "notes_on_the_results": {"notes": ["Electrons: 24.1 mₑ at 13° from b, 53 at 21° from a and 120 at 9° from the normal to the ab plane, with a harmonic mean of 43.7. Their density-of-states mass, with all bands and valleys, is 19.4 mₑ. At the edge's own wavevector, the next band of its spin lies 0.27 eV higher. Among the states within 0.1 eV of the edge, that vertical distance falls to about 0.19 eV.", "The gap of these bands, 0.84 eV, is well under HSE06's, 2.13, but HSE06 can overstate the gaps of such compounds, so either may be the nearer.", "The magnetic cell is twice as large as the crystal's primitive cell. That folds the bands, so the next band can be the same one, brought from another wavevector.", "The remaining notes are on the crystal's structure and ground state.", "The crystal's relaxation began in space group R-3 with 12 atoms in the primitive cell, and didn't keep that symmetry.", "Another structure of this formula, one built by analogy with a form of AgRhS₂O₈, in space group C2/m, lies 43 meV per atom below the crystal."], "on_the_method": {"known_error": "We have no test on magnets or on bands as narrow as its electrons' and holes', whose masses depend strongly on the functional and the U, and whose real carriers often hop as small polarons."}}, "run_times": {"this_property": ["r²SCAN+U single point with band energies, 6 runs (24 atoms, 128 k-points, spin-polarised): from 39 s (bands at 1 k-point) to 78 s (bands at 320 k-points) on 16 vCPUs (AMD EPYC), summing to 5.5 min.", "BoltzTraP2, band interpolation and Boltzmann transport (24 atoms, 16 bands, 480 irreducible k-points): 13 s on 4 vCPUs (Intel Xeon).", "Together these used 89 vCPU-minutes."]}}